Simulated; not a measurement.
{"formula": "Au4GeP10", "space_group": "R3m", "property": "electric field gradients and quadrupole couplings", "method": {"name": "r²SCAN", "program": "dft", "known_error": "These runs use's own PAW data, which differ from the ground state's."}, "notes": ["The gradients are for atoms at rest. Vzz is the tensor's principal value of largest size. A coupling is the size of eQVzz/h, for the isotope's tabulated quadrupole moment Q (Stone, IAEA, INDC(NDS)-0833, 2021). A site's number counts its element's sites in the structure's order.", "Spin–orbit coupling is left out, which can move the gradients at and beside Au. In our tests it moved some heavy elements' by next to nothing, and Bi's in Bi₂Se₃ by over half.", "At Ge, P1, P2, P3 and P4, a coarser mesh of k-points may change the gradient by up to a quarter, or by 0.04 × 10²¹ V/m² where it is small."], "caution": "Some of these results are doubtful; see the notes after them.", "structure": {"cell": {"a": 7.347, "c": 18.295}, "sites": [["Au", "3a", 0, 0, 0], ["Au", "9b", 0.132, 0.868, 0.4663], ["Ge", "3a", 0, 0, 0.5824], ["P", "3a", 0, 0, 0.1296], ["P", "9b", 0.1613, 0.8387, 0.3302], ["P", "9b", 0.1713, 0.8287, 0.8338], ["P", "9b", 0.1737, 0.8263, 0.9533]], "relaxed_in": "r²SCAN", "starting_structure": "a guess, made by putting other elements into a structure that a learned potential had relaxed, and scaling its cell"}, "values": {"sites": {"Au1": {"Vzz_1e21_V_per_m2": -2.72, "asymmetry": 0.0, "Vzz_axis": "along c (towards a neighbouring P)", "isotope": "197Au", "quadrupole_coupling_size_MHz": 36.0, "highest_NQR_line_MHz": 18.0}, "Au2": {"Vzz_1e21_V_per_m2": 10.9, "asymmetry": 0.56, "Vzz_axis": "towards a neighbouring Ge", "isotope": "197Au", "quadrupole_coupling_size_MHz": 144, "highest_NQR_line_MHz": 75.4}, "Ge": {"Vzz_1e21_V_per_m2": -4.29, "asymmetry": 0.0, "isotope": "73Ge", "quadrupole_coupling_size_MHz": 20.3, "highest_NQR_line_MHz": 3.39}, "P1": {"Vzz_1e21_V_per_m2": -5.6, "asymmetry": 0.0}, "P2": {"Vzz_1e21_V_per_m2": 5.29, "asymmetry": 0.93}, "P3": {"Vzz_1e21_V_per_m2": 5.96, "asymmetry": 0.99}, "P4": {"Vzz_1e21_V_per_m2": -6.62, "asymmetry": 0.12}}}, "ground_state": {"method": "r²SCAN", "program": "dft", "energy_above_hull_meV_per_atom": 35, "magnetic_order": "none"}, "notes_on_the_results": {"notes": ["By Löwdin's projections in the DFT code, Au1's d orbitals hold 9.60 electrons, and dxy + dx²−y² − (dxz + dyz)/2 − dz² is 0.00, with z along the axis of Vzz; Au2's d orbitals hold 9.61 electrons, and dxy + dx²−y² − (dxz + dyz)/2 − dz² is +0.04, with z along the axis of Vzz. These counts move charge from anions to cations, so they compare only between sites with like neighbours, and to about 0.03 electron. A positive imbalance makes Vzz more positive, but uneven p orbitals, which aren't counted, often outweigh it.", "The gradient at Au1 and Au2 is less sure than the known error says. Those of linear gold(I) were 11 to 38% too small, and those of square-planar gold(III) up to 1.9 mm/s off, most of all where the measured one is near zero.", "Where the asymmetry is near 1, Vzz's sign and axis say little."]}, "run_times": {"this_property": ["r²SCAN single point with electric field gradients (15 atoms, 9×9×9 k-mesh): 46 s on 4 vCPUs (Intel Xeon).", "r²SCAN single point with electric field gradients on a coarser k-mesh as a check (15 atoms, 7×7×7 k-mesh): 58 s on 4 vCPUs (Intel Xeon).", "r²SCAN single point (15 atoms, 7×7×7 k-mesh): 18 s on 16 vCPUs (AMD EPYC).", "Together these used 12 vCPU-minutes."]}}